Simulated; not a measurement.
{"formula": "MgZnSi2P4", "space_group": "I-4", "property": "surface energy and band edges", "of": {"face": "(1 0 1)", "terminations": ["half a plane of Zn, with P at 0.77 Å beneath it as cut", "half a plane of Zn, with P at 0.59 Å beneath it as cut"]}, "method": {"name": "r²SCAN on a slab, with HSE06 for the band edges that are marked so", "program": "dft", "known_error": "We haven't tested such a face's values against measurement."}, "notes": ["The surface stress is rough: in our test on one face of a metal, it went from 0.8 to 1.9 N/m with the mesh and the thickness.", "The cut leaves half of one plane on each side, and a face that ends in a whole plane can have very different values.", "The cut breaks 6.1 Zn–P (2.40 Å), 3.1 Mg–P (2.50 Å) and 3.1 Si–P (2.25 Å) bonds per nm², for the two new faces together.", "The slab's two sides differ, so its energy and stress are their means, and any pair of numbers is in the order of the terminations.", "The slab is bare and stoichiometric. A learned potential (PET-OMat) chose its cut and starting positions, from which r²SCAN relaxed it, with its middle held. A reconstruction may have been missed.", "The remaining notes are on the crystal's structure and ground state.", "The gap in r²SCAN is typically 20 to 30% too narrow, by our tests."], "caution": "Some of these results are doubtful; see the notes after them.", "structure": {"cell": {"a": 5.525, "c": 10.435}, "sites": [["Mg", "2a", 0, 0, 0], ["Zn", "2c", 0, 0.5, 0.25], ["Si", "2b", 0, 0, 0.5], ["Si", "2d", 0, 0.5, 0.75], ["P", "8g", 0.2201, 0.2413, 0.6289]], "relaxed_in": "r²SCAN", "starting_structure": "a calculated one from the Open Quantum Materials Database", "slab": {"atoms": 80, "thickness_A": 24.4, "surface_cell": {"a": 6.52, "b": 10.17, "gamma": 100.4}}}, "values": {"mean_surface_energy_J_per_m2": 1.2, "ionisation_energy_eV": null, "electron_affinity_eV": null, "mean_tensile_surface_stress_averaged_over_directions_N_per_m": 0.3, "outer_atoms_move_out_from_slab_middle_A": [{"Zn": -0.8}, {"Zn": -0.89}]}, "ground_state": {"method": "r²SCAN", "program": "dft", "energy_above_hull_meV_per_atom": 16, "magnetic_order": "none"}, "notes_on_the_results": {"notes": ["Once relaxed, the slab seems to have an electric field inside, which tilts its levels from one face to the other. So its levels are unreliable, and aren't given as values.", "Relaxing moves Zn atoms by up to 1.0 Å, so the values are of a face that has rearranged, and may no longer end as it was cut.", "The slab has no gap, because its faces have states of their own or charge passes between them. Moments or a larger reconstruction could open a gap and lower the energy.", "Another cut of this face gives 1.17 J/m², as the mean of its two sides.", "Another cut of this face, which the learned potential puts about as low or lower, wasn't calculated to the end or failed a check."]}, "run_times": {"this_property": ["The learned potential PET-OMat, first guess at the structure, which DFT may not use (8 atoms): 7 s on 4 vCPUs (AMD EPYC).", "The learned potential PET-OMat, screening and relaxations of candidate slabs, 3 runs (at most 128 atoms): from 67 s (1 face) to 8.3 min (14 faces) on 16 vCPUs, summing to 11 min.", "r²SCAN single point, 31 runs: from 9 s (24 atoms, 16 k-points, cell with vacuum) to 4.4 min (80 atoms, 54 k-points, cell with vacuum) on 16 vCPUs, summing to 39 min.", "r²SCAN single point, 4 runs: from 11 s (8 atoms, 112 k-points) to 18 s (16 atoms, 40 k-points) on 4 vCPUs, summing to 64 s.", "r²SCAN relaxation in a fixed cell (24 atoms, 9 k-points, cell with vacuum, 6 steps): 39 s on 4 vCPUs (AMD EPYC).", "r²SCAN relaxation in a fixed cell, 11 runs (cell with vacuum): from 30 s (40 atoms, 9 k-points, 5 steps) to 4.7 min (80 atoms, 24 k-points, 9 steps) on 16 vCPUs (AMD EPYC), summing to 15 min.", "r²SCAN single point with band energies, 4 runs (cell with vacuum): from 50 s (40 atoms, 16 k-points, bands at 20 k-points) to 5.1 min (80 atoms, 54 k-points, bands at 17 k-points) on 16 vCPUs (AMD EPYC), summing to 9.6 min.", "r²SCAN single point with band energies (8 atoms, 4×4×4 k-mesh, bands at 1 k-point): 6 s on 4 vCPUs (AMD EPYC).", "HSE06 single point with band energies (8 atoms, 4×4×4 k-mesh, bands at 1 k-point): 10 s on 16 vCPUs (AMD EPYC).", "HSE06 single point, 5 runs (cell with vacuum): from 98 s (24 atoms, 4 k-points) to 30 min (48 atoms, 8 k-points) on 16 vCPUs (AMD EPYC), summing to 98 min.", "Together these used 46 vCPU-hours.", "These runs were for 7 cuts of its faces together."]}}